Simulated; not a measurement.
{"property": "binding of a point defect to a dislocation", "host": "GaP", "host_structure": "zinc-blende", "dislocation": "30° Shockley partial", "burgers_vector": "1/6⟨112⟩, 2.23 Å long", "line": "⟨110⟩", "glide_plane": "{111}", "core": "Ga core", "form": "glide set, with its core atoms paired along the line", "defect": "Ge in place of Ga", "series": ["Substitutes for Ga, and its vacancy, at the 30° Shockley partial (Ga core) in GaP, by defect", "Ge in place of Ga at the dislocations of GaP, by dislocation"], "definition": "The defect's energy in the perfect crystal less that at its best place found at the core, each over the same cell without it, so that a positive value means attraction. The defect is defined by the atoms added and removed, and may take any shape. The main value has the Fermi level at the middle of each method's own gap, and on each side the charge that HSE06 makes stable there, among those found. The cores' own bands keep their filling.", "cell": "A periodic cell of 576 atoms, 15.4 Å long along the line, has two straight dislocations of opposite sign, joined by a ribbon of intrinsic stacking fault. Each lies 19 Å from the nearest other, and the cell was strained to cancel its mean stress, except along the line. The two cores are chemically unlike, and can carry opposite charges, which shifts each one's electrostatic potential. One dislocation takes the defect.", "method": "Plane-wave PAW DFT in our DFT code, at 0 K, with no vibrations or spin–orbit coupling. Every run has a cutoff of 330 eV (the middle of its fade, and below the program's default for many elements) and Gaussian smearing of 0.01 eV. r²SCAN relaxed the structures, at its own lattice. The values in HSE06 and a dielectric-dependent r²SCAN hybrid (10.7% exact exchange, which is 1/ε∞ in r²SCAN) are single points on those. Each supercell's energy follows our DFT code's search for lower electronic states, magnetic ones included. The reference is a perfect supercell of 576 atoms with the same length along the line. Forces are under 0.02 eV/Å, at the k-point (¼, ¼, ¼). Charged cells have Kumagai and Oba's correction, with r²SCAN's static permittivity (a mean of 11.4), and the two cells are aligned by the potential at the atoms farthest from the cores. A charge counts only where our own test finds its carriers bound to the defect, and not spread through the cell or along a core. A carrier that only a hybrid's own relaxation would trap is missed.", "search": "At the core the learned potential PET-MAD made 62 relaxations, from unlike sites and from random leaps. At each charge of the main search another learned potential relaxed 42 starts. DFT relaxed 12 structures: the lowest of those and some sites picked for their strain or bonding, and at other charges its own lowest and some with a bond opened. The perfect crystal was searched likewise, with 7 in DFT.", "known_errors": "This kind of calculation missed its small check against measurements. In Si, r²SCAN binds neutral O 44% and neutral B 90% more strongly than measured, and neutral Au 53% more weakly, though measurements average over sites. A weaker check of sites, mostly against images of nitride alloys, passed with 9 of 10: in eight cases in GaN, AlN and diamond (four from one experiment) r²SCAN puts the solute on the observed side of the core, as its size alone would, and in GaN it picks the dislocation that gathers more Al, but not the one that gathers more Mg. Binding energies in other hosts, and the charge levels, are unchecked. In 15 repeats, a cell with 1.8 times the atoms changed r²SCAN's binding by 0.025 eV (3%) on average, and by up to 0.08 eV (20%) for a charged dopant in GaAs. In 5, a longer line changed it by 0.016 eV (1%) on average. In 29 random cases, two searches from different seeds, one twice as wide and neither with exchanges of atoms, gave main values within 0.05 eV in 25. For a vacancy and an interstitial in SiC they differed by 0.6 and 0.7 eV (19 and 66%). In 6 cases the energy at some charge differed by over 0.1 eV, so the other charges and the levels are less sure. On 67 bindings in 14 semiconductors, r²SCAN in VASP differed by 0.024 eV (2%) on average, and at most by 0.18 eV (43%), for Cu in InP. That leaves out five in which VASP ended in another spin state, and those in which it gave no value. In 58 tests of r²SCAN, PBEsol and RPBE on small cells, these settings gave forces within 0.5% of those at 600 eV with the default cores.", "doubts": ["A charged defect's binding here includes the electrostatic potential of a charged line, which depends on the distance to the other core, and in a real crystal on its screening."], "charge": {"at_the_core": 1, "in_the_perfect_crystal": 1}, "binding_energy_eV": {"r²SCAN": 0.86, "HSE06": 0.88, "dielectric-dependent r²SCAN hybrid": 0.89}, "agreement": "All find attraction. They span 0.03 eV, or 3% of their mean size.", "by_charge": {"+2": {"r²SCAN at the core": "3 P + 1 Ga at 2.31–2.56 Å, 1.0 μB, but not stable while the clean core is neutral, so the core itself may hold these carriers", "r²SCAN in the perfect crystal": "not calculated"}, "+1": {"r²SCAN at the core": "3 P + 1 Ga at 2.32–2.55 Å, 0.0 μB", "r²SCAN in the perfect crystal": "4 P at 2.35 Å, 0.0 μB", "binding_eV": {"r²SCAN": 0.86, "HSE06": 0.88}}, "0": {"r²SCAN at the core": "changes the other dislocation's bonds, probably by passing carriers to it", "r²SCAN in the perfect crystal": "4 P at 2.42–2.43 Å, 1.0 μB"}, "−1": {"r²SCAN at the core": "changes the other dislocation's bonds, probably by passing carriers to it", "r²SCAN in the perfect crystal": "4 P at 2.46–2.48 Å, 0.0 μB, and metastable, as freeing carriers to a band gains 0.06 eV"}, "−3": {"r²SCAN at the core": "not calculated", "r²SCAN in the perfect crystal": "leaves electrons in a band"}}, "charge_levels": {"about": "Transitions between the charges that count, in eV above the perfect crystal's valence edge, so with no shallow, hydrogen-like ones. HSE06 has only the charges that r²SCAN makes stable, or nearly so, in or near its gap, at the core or in the crystal. The core's are given only within the window in which the clean core stays neutral, as judged by the clean array's bands and by opening a bond to trap two carriers.", "r²SCAN": {"crystal's_gap": 1.85, "in_the_perfect_crystal": {"+1/0": 1.67}, "window": [0.42, 1.47], "at_the_core": "none found", "binding_eV_with_the_Fermi_level_at_the_window's_ends": [0.86, 0.86]}, "HSE06": {"crystal's_gap": 2.23, "in_the_perfect_crystal": {"+1/0": 2.05}, "window": [0.71, 1.96], "at_the_core": "none found", "binding_eV_with_the_Fermi_level_at_the_window's_ends": [0.88, 0.88]}}, "by_place": {"about": "r²SCAN's binding at each unlike place that it relaxed, with the charge +1 there and in the perfect crystal.", "columns": ["x from the core's middle (Å)", "y", "the clean site's volume (% over the crystal's)", "nearest atoms", "binding (eV)"], "rows": [[0.1, 0.8, 1.9, "3 P + 1 Ga at 2.32–2.55 Å", 0.86], [0.1, 0.8, 1.2, "3 P + 1 Ga at 2.32–2.56 Å", 0.86], [-1.0, 3.8, -4.7, "4 P at 2.32–2.35 Å", 0.39], [1.8, -2.6, 5.1, "4 P at 2.37–2.41 Å", 0.04], [-9.5, -8.9, 0.2, "4 P at 2.35–2.36 Å", 0.01, "between the dislocations"]]}, "structures_in_r²SCAN": {"about": "Of the main states. Atoms are given in Å from the guest, with z along the line, and at the core y normal to {111}. The crystal's nearest neighbours are 2.36 Å apart. A Löwdin charge depends on its basis, and suits only a comparison of the two places.", "clean_core": {"period_ang": 7.71, "in_7.71_ang_of_line": {"rings_of_3_4_5_or_7_atoms": {"5": 3}, "atoms_without_their_four_usual_neighbours": {"Ga bonded to 1 Ga and 3 P": 2}}, "shortest_and_longest_bonds_ang": {"Ga–P": [2.32, 2.46], "Ga–Ga": [2.48, 2.48]}, "least_and_greatest_bond_angle_deg": [88, 128]}, "at_the_core": {"ang_from_the_core's_middle": 0.8, "side": "the extra half-plane's (compressed)", "clean_site's_Voronoi_volume_percent_over_the_crystal's": 1.9, "clean_site's_neighbours": {"Ga": 1, "P": 3}, "electron's_potential_energy_at_the_clean_site_over_the_far_atoms'_eV": 0.72, "nearest_atoms": "3 P + 1 Ga at 2.32–2.55 Å", "ang_off_its_site": 0.05, "host_atoms_that_moved_over_0.3_bonds": 0, "Lowdin_charge_e": 0.19, "moment_added_to_the_cell_muB": 0.0, "charge_correction_eV": 0.07, "atoms": ["Ge 0.00 0.00 0.00", "P -2.04 -1.02 -0.40", "P -0.01 2.24 -0.66", "P 1.90 -0.99 -1.03", "Ga 0.07 -0.01 2.55", "Ga 3.21 -0.26 0.86", "Ga -1.09 3.06 1.28", "Ga -3.16 -0.25 1.55", "P 2.11 -1.06 2.79", "Ga -1.73 -3.37 -0.03", "Ga 2.23 2.96 -0.84", "P 0.04 2.25 3.14", "Ga -3.07 -0.20 -2.40", "P -1.90 -0.99 3.43", "Ga 1.72 -3.37 -1.45", "P 3.30 2.12 1.05", "Ga -1.07 2.94 -2.64", "P -3.24 2.12 1.41"]}, "in_the_perfect_crystal": {"nearest_atoms": "4 P at 2.35 Å", "ang_off_its_site": 0.0, "host_atoms_that_moved_over_0.3_bonds": 0, "Lowdin_charge_e": 0.33, "moment_added_to_the_cell_muB": 0.0, "charge_correction_eV": 0.07, "atoms": ["Ge 0.00 0.00 0.00", "P 0.00 2.35 0.00", "P -2.22 -0.78 0.00", "P 1.11 -0.78 1.92", "P 1.11 -0.78 -1.92", "Ga 3.36 0.02 1.92", "Ga 3.36 0.02 -1.92", "Ga -1.13 3.14 1.95", "Ga -1.13 3.14 -1.95", "Ga 1.11 -3.18 1.92", "Ga 1.11 -3.18 -1.92", "Ga 2.26 3.15 0.00", "Ga -3.34 0.02 1.95", "Ga -3.34 0.02 -1.95", "Ga -2.21 -3.18 0.00", "Ga -0.02 0.02 -3.87", "Ga -0.02 0.02 3.87"]}}, "run_times": ["r²SCAN relaxation of the host alone in the dipole's cell, with a search for lower electronic states, in our DFT code (576 atoms): 46 s on one H200.", "a search of a defect's sites and shapes, with the learned potential PET-MAD, 2 runs (576 atoms): 153 to 171 s each on 16 vCPUs (Intel Xeon).", "r²SCAN relaxation of the defect in the dipole's cell, with a search for lower electronic states, in our DFT code, 12 runs (576 atoms): 42 to 120 s each on one H100.", "relaxations with a learned potential, and not DFT, 8 runs (576 atoms): 3 to 9 s each on one shared H100.", "HSE06 single point of the defect in the dipole's cell, with a search for lower electronic states, in our DFT code, 2 runs (576 atoms): 87 to 88 s each on one H100.", "HSE06 single point of the host alone in the dipole's cell, with a search for lower electronic states, in our DFT code (576 atoms): 86 s on one H100.", "r²SCAN relaxation of carriers that the clean core traps, in the dipole's cell, with a search for lower electronic states, in our DFT code, 2 runs (576 atoms): 43 to 76 s each on one H100.", "HSE06 single point of carriers that the clean core traps, in the dipole's cell, with a search for lower electronic states, in our DFT code (576 atoms): 87 s on one H100.", "dielectric-dependent r²SCAN hybrid single point of the defect in the dipole's cell, with a search for lower electronic states, in our DFT code (576 atoms): 116 s on one H100.", "dielectric-dependent r²SCAN hybrid single point of the host alone in the dipole's cell, with a search for lower electronic states, in our DFT code (576 atoms): 116 s on one H200.", "r²SCAN relaxation of the host alone in the perfect supercell, with a search for lower electronic states, in our DFT code (576 atoms): 35 s on one H200.", "r²SCAN relaxation of the defect in the perfect supercell, with a search for lower electronic states, in our DFT code, 7 runs (576 atoms): 42 to 126 s each on one H100.", "HSE06 single point of the defect in the perfect supercell, with a search for lower electronic states, in our DFT code, 3 runs (576 atoms): 91 to 110 s each on one H100.", "HSE06 single point of the host alone in the perfect supercell, with a search for lower electronic states, in our DFT code (576 atoms): 79 s on one H200.", "dielectric-dependent r²SCAN hybrid single point of the defect in the perfect supercell, with a search for lower electronic states, in our DFT code (576 atoms): 122 s on one H100.", "dielectric-dependent r²SCAN hybrid single point of the host alone in the perfect supercell, with a search for lower electronic states, in our DFT code (576 atoms): 112 s on one H200."]}